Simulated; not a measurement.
{"series": "Guests making the same hops into vacancies of amorphous Ir₄₅Ta₅₅: hop 1, between sites of Ta", "what_changes": "the guest", "about": "These values are gathered from the members' own records, and the series may have further members that aren't given here. A pair of members is compared in the methods that have both. The methods disagree on it if two put it in opposite orders, each by more than any stated margin, and it's otherwise too close to tell if one is within that margin. Signs are counted likewise. A percentage is null where the mean size is within the margin. Agreement between methods doesn't show that they're right.", "quantities": [{"quantity": "the energy of putting the guest on that site, against both elements, in eV", "methods_and_checks": ["Plane-wave PAW DFT, on paths that a learned potential proposed, in cells of 100 to 120 atoms that learned potentials quenched. The other methods are single points on them, and PBEsol's and RPBE's are scaled to their own volumes. This missed its check. In 14 cases in glasses of metals alone, changes between guests in the main method's mean activation over the host's own atom were set against those in measured activation energies of diffusion (Hahn et al., 1987; Dörner and Mehrer, 1991; Sharma et al., 1994; Faupel et al., 2003). They were off by a mean of 0.28 eV, or 99% of their measured size, and 3 of the 6 over 0.3 eV had the right sign. No barrier, binding, substitution energy or vacancy's energy was checked by itself. Sites differ, and one guest's barriers in one host scatter by a median 60% of their mean."], "members": [{"member": "Li", "r²SCAN": 0.43, "PBEsol": 0.42, "RPBE": 0.41}, {"member": "Be", "r²SCAN": -0.26, "PBEsol": -0.28, "RPBE": -0.26}, {"member": "Na", "r²SCAN": 2.74, "PBEsol": 2.88, "RPBE": 2.85}, {"member": "Mg", "r²SCAN": 0.54, "PBEsol": 0.59, "RPBE": 0.58}, {"member": "Al", "r²SCAN": -0.92, "PBEsol": -0.83, "RPBE": -0.82}, {"member": "Si", "r²SCAN": -0.98, "PBEsol": -1.13, "RPBE": -0.89}, {"member": "P", "r²SCAN": -0.78, "PBEsol": -0.98, "RPBE": -0.64}, {"member": "K", "note": "With no vacancy beside it, the guest slid 1.1 Å off the site.", "r²SCAN": 5.45, "PBEsol": 5.51, "RPBE": 5.57}, {"member": "Ti", "r²SCAN": -0.66, "PBEsol": -0.63, "RPBE": -0.57}, {"member": "V", "r²SCAN": -0.35, "PBEsol": -0.29, "RPBE": -0.28}, {"member": "Cr"}, {"member": "Mn"}, {"member": "Fe"}, {"member": "Co"}, {"member": "Ni"}, {"member": "Zn", "r²SCAN": 0.02, "PBEsol": 0.02, "RPBE": 0.13}, {"member": "Ga", "r²SCAN": -0.45, "PBEsol": -0.45, "RPBE": -0.3}, {"member": "Ge", "r²SCAN": -0.26, "PBEsol": -0.4, "RPBE": -0.17}, {"member": "Y", "r²SCAN": 1.59, "PBEsol": 1.51, "RPBE": 1.51}, {"member": "Zr", "r²SCAN": 0.31, "PBEsol": 0.24, "RPBE": 0.27}, {"member": "Nb", "r²SCAN": 0.14, "PBEsol": 0.12, "RPBE": 0.12}, {"member": "Mo", "r²SCAN": 0.3, "PBEsol": 0.24, "RPBE": 0.26}, {"member": "Ru", "r²SCAN": -0.17, "PBEsol": -0.17, "RPBE": -0.17}, {"member": "Rh", "r²SCAN": -0.49, "PBEsol": -0.52, "RPBE": -0.48}, {"member": "Pd", "r²SCAN": 0.0, "PBEsol": -0.16, "RPBE": -0.03}, {"member": "Ag", "r²SCAN": 1.42, "PBEsol": 1.2, "RPBE": 1.38}, {"member": "In", "r²SCAN": 0.93, "PBEsol": 0.98, "RPBE": 1.16}, {"member": "Sn", "r²SCAN": 0.62, "PBEsol": 0.65, "RPBE": 0.76}, {"member": "Sb", "r²SCAN": 0.81, "PBEsol": 0.72, "RPBE": 0.89}, {"member": "La", "r²SCAN": 2.7, "PBEsol": 2.53, "RPBE": 2.58}, {"member": "Hf", "r²SCAN": 0.03, "PBEsol": 0.02, "RPBE": 0.08}, {"member": "W", "r²SCAN": 0.44, "PBEsol": 0.37, "RPBE": 0.39}, {"member": "Re", "r²SCAN": 0.11, "PBEsol": 0.12, "RPBE": 0.12}, {"member": "Ir", "r²SCAN": -0.62, "PBEsol": -0.58, "RPBE": -0.58}, {"member": "Pt", "r²SCAN": -0.63, "PBEsol": -0.65, "RPBE": -0.59}, {"member": "Au", "r²SCAN": 0.68, "PBEsol": 0.52, "RPBE": 0.66}, {"member": "Bi", "r²SCAN": 2.44, "PBEsol": 2.28, "RPBE": 2.44}]}, {"quantity": "the guest's binding to the vacancy, positive where they attract, in eV", "methods_and_checks": ["Plane-wave PAW DFT, on paths that a learned potential proposed, in cells of 100 to 120 atoms that learned potentials quenched. The other methods are single points on them, and PBEsol's and RPBE's are scaled to their own volumes. This missed its check. In 14 cases in glasses of metals alone, changes between guests in the main method's mean activation over the host's own atom were set against those in measured activation energies of diffusion (Hahn et al., 1987; Dörner and Mehrer, 1991; Sharma et al., 1994; Faupel et al., 2003). They were off by a mean of 0.28 eV, or 99% of their measured size, and 3 of the 6 over 0.3 eV had the right sign. No barrier, binding, substitution energy or vacancy's energy was checked by itself. Sites differ, and one guest's barriers in one host scatter by a median 60% of their mean."], "members": [{"member": "Li", "note": "The guest's places with and without the vacancy are 2.4 Å apart, so the difference between two sites would count as binding."}, {"member": "Be", "r²SCAN": -1.13, "PBEsol": -1.14, "RPBE": -1.03}, {"member": "Na", "note": "The guest's places with and without the vacancy are 2.1 Å apart, so the difference between two sites would count as binding."}, {"member": "Mg", "note": "The guest's places with and without the vacancy are 2.3 Å apart, so the difference between two sites would count as binding."}, {"member": "Al", "r²SCAN": -0.49, "PBEsol": -0.42, "RPBE": -0.43}, {"member": "Si", "r²SCAN": -0.93, "PBEsol": -0.87, "RPBE": -0.84}, {"member": "P", "note": "The guest's places with and without the vacancy are 1.3 Å apart, so the difference between two sites might count as binding."}, {"member": "K", "note": "The guest's places with and without the vacancy are 1.2 Å apart, so the difference between two sites might count as binding."}, {"member": "Ti", "r²SCAN": -0.11, "PBEsol": -0.11, "RPBE": -0.08}, {"member": "V", "r²SCAN": -0.69, "PBEsol": -0.78, "RPBE": -0.69}, {"member": "Cr"}, {"member": "Mn"}, {"member": "Fe"}, {"member": "Co"}, {"member": "Ni"}, {"member": "Zn", "note": "The guest's places with and without the vacancy are 1.3 Å apart, so the difference between two sites might count as binding."}, {"member": "Ga", "note": "Its record lists a doubt.", "r²SCAN": -0.47, "PBEsol": -0.42, "RPBE": -0.34}, {"member": "Ge", "note": "Its record lists a doubt.", "r²SCAN": -0.55, "PBEsol": -0.47, "RPBE": -0.43}, {"member": "Y", "note": "The guest's places with and without the vacancy are 1.9 Å apart, so the difference between two sites would count as binding."}, {"member": "Zr", "note": "The guest's places with and without the vacancy are 1.1 Å apart, so the difference between two sites might count as binding."}, {"member": "Nb", "r²SCAN": 0.14, "PBEsol": 0.1, "RPBE": 0.09}, {"member": "Mo", "r²SCAN": -0.52, "PBEsol": -0.55, "RPBE": -0.51}, {"member": "Ru", "r²SCAN": -0.97, "PBEsol": -1.02, "RPBE": -0.91}, {"member": "Rh", "r²SCAN": -0.86, "PBEsol": -0.91, "RPBE": -0.78}, {"member": "Pd", "note": "The pair falls from its start with hardly any barrier, so that is no resting place."}, {"member": "Ag", "note": "The guest's places with and without the vacancy are 2.1 Å apart, so the difference between two sites would count as binding."}, {"member": "In", "note": "The guest's places with and without the vacancy are 2.1 Å apart, so the difference between two sites would count as binding."}, {"member": "Sn", "note": "The guest's places with and without the vacancy are 1.1 Å apart, so the difference between two sites might count as binding."}, {"member": "Sb", "r²SCAN": 0.35, "PBEsol": 0.43, "RPBE": 0.39}, {"member": "La", "note": "The guest's places with and without the vacancy are 1.2 Å apart, so the difference between two sites might count as binding."}, {"member": "Hf", "note": "The pair falls from its start with hardly any barrier, so that is no resting place."}, {"member": "W", "r²SCAN": -0.62, "PBEsol": -0.62, "RPBE": -0.59}, {"member": "Re", "r²SCAN": -0.97, "PBEsol": -0.98, "RPBE": -0.92}, {"member": "Ir", "r²SCAN": -1.03, "PBEsol": -1.04, "RPBE": -0.96}, {"member": "Pt", "r²SCAN": -0.69, "PBEsol": -0.74, "RPBE": -0.64}, {"member": "Au", "note": "The guest's places with and without the vacancy are 1.8 Å apart, so the difference between two sites would count as binding."}, {"member": "Bi", "note": "The guest's places with and without the vacancy are 1.2 Å apart, so the difference between two sites might count as binding."}]}, {"quantity": "the hop's barrier, in eV", "methods_and_checks": ["Plane-wave PAW DFT, on paths that a learned potential proposed, in cells of 100 to 120 atoms that learned potentials quenched. The other methods are single points on them, and PBEsol's and RPBE's are scaled to their own volumes. This missed its check. In 14 cases in glasses of metals alone, changes between guests in the main method's mean activation over the host's own atom were set against those in measured activation energies of diffusion (Hahn et al., 1987; Dörner and Mehrer, 1991; Sharma et al., 1994; Faupel et al., 2003). They were off by a mean of 0.28 eV, or 99% of their measured size, and 3 of the 6 over 0.3 eV had the right sign. No barrier, binding, substitution energy or vacancy's energy was checked by itself. Sites differ, and one guest's barriers in one host scatter by a median 60% of their mean."], "members": [{"member": "Li", "note": "From both sites the guest relaxed to within 1 Å of one place, so it makes no hop between them."}, {"member": "Be", "r²SCAN": 0.28, "PBEsol": 0.26, "RPBE": 0.31}, {"member": "Na", "note": "From both sites the guest relaxed to within 1 Å of one place, so it makes no hop between them."}, {"member": "Mg", "note": "From both sites the guest relaxed to within 1 Å of one place, so it makes no hop between them."}, {"member": "Al", "r²SCAN": 0.16, "PBEsol": 0.12, "RPBE": 0.13}, {"member": "Si", "r²SCAN": 0.42, "PBEsol": 0.36, "RPBE": 0.41}, {"member": "P", "note": "Its record lists a doubt.", "r²SCAN": 0.6, "PBEsol": 0.53, "RPBE": 0.61}, {"member": "K", "note": "From both sites the guest relaxed to within 1 Å of one place, so it makes no hop between them."}, {"member": "Ti", "r²SCAN": 0.12, "PBEsol": 0.1, "RPBE": 0.11}, {"member": "V", "r²SCAN": 0.22, "PBEsol": 0.37, "RPBE": 0.29}, {"member": "Cr"}, {"member": "Mn"}, {"member": "Fe"}, {"member": "Co"}, {"member": "Ni"}, {"member": "Zn", "note": "The guest hardly rests at its start, as its path rises by under 0.05 eV, on the band or in the single points."}, {"member": "Ga", "note": "Its record lists a doubt.", "r²SCAN": 0.07, "PBEsol": 0.05, "RPBE": 0.05}, {"member": "Ge", "note": "Its record lists a doubt.", "r²SCAN": 0.23, "PBEsol": 0.19, "RPBE": 0.22}, {"member": "Y", "note": "From both sites the guest relaxed to within 1 Å of one place, so it makes no hop between them."}, {"member": "Zr", "note": "The guest hardly rests at its start, as its path rises by under 0.05 eV, on the band or in the single points."}, {"member": "Nb", "r²SCAN": 0.2, "PBEsol": 0.13, "RPBE": 0.18}, {"member": "Mo", "r²SCAN": 0.33, "PBEsol": 0.29, "RPBE": 0.3}, {"member": "Ru", "r²SCAN": 0.21, "PBEsol": 0.24, "RPBE": 0.2}, {"member": "Rh", "r²SCAN": 0.16, "PBEsol": 0.2, "RPBE": 0.15}, {"member": "Pd", "note": "The guest hardly rests at its start, as its path rises by under 0.05 eV, on the band or in the single points."}, {"member": "Ag", "note": "From both sites the guest relaxed to within 1 Å of one place, so it makes no hop between them."}, {"member": "In", "note": "From both sites the guest relaxed to within 1 Å of one place, so it makes no hop between them."}, {"member": "Sn", "note": "The guest hardly rests at its start, as its path rises by under 0.05 eV, on the band or in the single points."}, {"member": "Sb", "r²SCAN": 0.12, "PBEsol": 0.09, "RPBE": 0.09}, {"member": "La", "note": "From both sites the guest relaxed to within 1 Å of one place, so it makes no hop between them."}, {"member": "Hf", "note": "The guest hardly rests at its start, as its path rises by under 0.05 eV, on the band or in the single points."}, {"member": "Ta", "r²SCAN": 0.3, "PBEsol": 0.21, "RPBE": 0.27}, {"member": "W", "r²SCAN": 0.52, "PBEsol": 0.39, "RPBE": 0.46}, {"member": "Re", "r²SCAN": 0.43, "PBEsol": 0.4, "RPBE": 0.39}, {"member": "Ir", "r²SCAN": 0.28, "PBEsol": 0.31, "RPBE": 0.26}, {"member": "Pt", "r²SCAN": 0.15, "PBEsol": 0.2, "RPBE": 0.15}, {"member": "Au", "note": "From both sites the guest relaxed to within 1 Å of one place, so it makes no hop between them."}, {"member": "Bi", "note": "From both sites the guest relaxed to within 1 Å of one place, so it makes no hop between them."}]}, {"quantity": "the energy of forming the vacancy beside the guest and making the hop, over that for the host's own atom, in eV", "methods_and_checks": ["Plane-wave PAW DFT, on paths that a learned potential proposed, in cells of 100 to 120 atoms that learned potentials quenched. The other methods are single points on them, and PBEsol's and RPBE's are scaled to their own volumes. This missed its check. In 14 cases in glasses of metals alone, changes between guests in the main method's mean activation over the host's own atom were set against those in measured activation energies of diffusion (Hahn et al., 1987; Dörner and Mehrer, 1991; Sharma et al., 1994; Faupel et al., 2003). They were off by a mean of 0.28 eV, or 99% of their measured size, and 3 of the 6 over 0.3 eV had the right sign. No barrier, binding, substitution energy or vacancy's energy was checked by itself. Sites differ, and one guest's barriers in one host scatter by a median 60% of their mean."], "members": [{"member": "Li", "note": "From both sites the guest relaxed to within 1 Å of one place, so it makes no hop between them."}, {"member": "Be", "r²SCAN": 1.12, "PBEsol": 1.19, "RPBE": 1.08}, {"member": "Na", "note": "From both sites the guest relaxed to within 1 Å of one place, so it makes no hop between them."}, {"member": "Mg", "note": "From both sites the guest relaxed to within 1 Å of one place, so it makes no hop between them."}, {"member": "Al", "r²SCAN": 0.36, "PBEsol": 0.33, "RPBE": 0.3}, {"member": "Si", "r²SCAN": 1.06, "PBEsol": 1.02, "RPBE": 0.98}, {"member": "P", "note": "The guest's places with and without the vacancy are 1.3 Å apart, so the difference between two sites might count as binding."}, {"member": "K", "note": "From both sites the guest relaxed to within 1 Å of one place, so it makes no hop between them."}, {"member": "Ti", "r²SCAN": -0.06, "PBEsol": 0.0, "RPBE": -0.07}, {"member": "V", "r²SCAN": 0.61, "PBEsol": 0.94, "RPBE": 0.71}, {"member": "Cr"}, {"member": "Mn"}, {"member": "Fe"}, {"member": "Co"}, {"member": "Ni"}, {"member": "Zn", "note": "The guest hardly rests at its start, as its path rises by under 0.05 eV, on the band or in the single points."}, {"member": "Ga", "note": "Its record lists a doubt.", "r²SCAN": 0.24, "PBEsol": 0.26, "RPBE": 0.13}, {"member": "Ge", "note": "Its record lists a doubt.", "r²SCAN": 0.48, "PBEsol": 0.46, "RPBE": 0.38}, {"member": "Y", "note": "From both sites the guest relaxed to within 1 Å of one place, so it makes no hop between them."}, {"member": "Zr", "note": "The guest hardly rests at its start, as its path rises by under 0.05 eV, on the band or in the single points."}, {"member": "Nb", "r²SCAN": -0.23, "PBEsol": -0.19, "RPBE": -0.18}, {"member": "Mo", "r²SCAN": 0.55, "PBEsol": 0.63, "RPBE": 0.54}, {"member": "Ru", "r²SCAN": 0.89, "PBEsol": 1.05, "RPBE": 0.84}, {"member": "Rh", "r²SCAN": 0.72, "PBEsol": 0.9, "RPBE": 0.67}, {"member": "Pd", "note": "The guest hardly rests at its start, as its path rises by under 0.05 eV, on the band or in the single points."}, {"member": "Ag", "note": "From both sites the guest relaxed to within 1 Å of one place, so it makes no hop between them."}, {"member": "In", "note": "From both sites the guest relaxed to within 1 Å of one place, so it makes no hop between them."}, {"member": "Sn", "note": "The guest hardly rests at its start, as its path rises by under 0.05 eV, on the band or in the single points."}, {"member": "Sb", "r²SCAN": -0.53, "PBEsol": -0.56, "RPBE": -0.57}, {"member": "La", "note": "From both sites the guest relaxed to within 1 Å of one place, so it makes no hop between them."}, {"member": "Hf", "note": "The guest hardly rests at its start, as its path rises by under 0.05 eV, on the band or in the single points."}, {"member": "W", "r²SCAN": 0.84, "PBEsol": 0.8, "RPBE": 0.78}, {"member": "Re", "r²SCAN": 1.1, "PBEsol": 1.17, "RPBE": 1.04}, {"member": "Ir", "r²SCAN": 1.01, "PBEsol": 1.14, "RPBE": 0.96}, {"member": "Pt", "r²SCAN": 0.55, "PBEsol": 0.73, "RPBE": 0.52}, {"member": "Au", "note": "From both sites the guest relaxed to within 1 Å of one place, so it makes no hop between them."}, {"member": "Bi", "note": "From both sites the guest relaxed to within 1 Å of one place, so it makes no hop between them."}]}]}